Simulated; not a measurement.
{"formula": "Na6W6O19(SeO3)2", "space_group": "C2", "property": "effective masses", "method": {"name": "r²SCAN without spin–orbit coupling or phonons, as the bare bands' conductivity masses, averaged over each edge's carriers at 300 K", "program": "The DFT code and BoltzTraP2 26.3.1"}, "notes": ["A carrier's mass is the harmonic mean over directions.", "The distance to the next band is the least at one k-point, among the states within 0.1 eV of the edge.", "A density-of-states mass gives the effective density of states at 300 K, and can lie under the conductivity mass where a band isn't parabolic.", "Spin–orbit coupling on its heavy atoms can change the masses markedly.", "Values are capped at 50 mₑ. A heavier mass is only rough, and the interpolation's noise can make it far too light.", "Coordinates of k are in the reciprocal axes of the conventional cell.", "The remaining notes are on the crystal's structure and ground state.", "The gap in r²SCAN is typically 20 to 30% too narrow, by our tests.", "With spin–orbit coupling a gap in r²SCAN is usually too narrow, so it needn't be nearer the real one than the gap without."], "caution": "Some of these results are doubtful; see the notes after them.", "structure": {"cell": {"a": 42.282, "b": 7.267, "c": 6.753, "beta": 98.68}, "sites": [["Na", "4c", 0.037, 0.0014, 0.3175], ["Na", "4c", 0.0372, 0.5027, 0.2725], ["Na", "4c", 0.1157, 0.5021, 0.0087], ["Na", "4c", 0.1778, 0.5, 0.7589], ["Na", "4c", 0.1824, 0.2192, 0.2553], ["Na", "4c", 0.2484, 0.4442, 0.5503], ["W", "4c", 0.0454, 0.2522, 0.8035], ["W", "4c", 0.0452, 0.7527, 0.8033], ["W", "4c", 0.1078, 0.2551, 0.5283], ["W", "4c", 0.1081, 0.74, 0.5312], ["W", "4c", 0.1814, 0.0003, 0.7279], ["W", "4c", 0.2483, 0.7272, 0.969], ["Se", "4c", 0.1143, 0.0024, 0.0032], ["Se", "4c", 0.1892, 0.6422, 0.2688], ["O", "4c", 0.0054, 0.2991, 0.7242], ["O", "4c", 0.0052, 0.7058, 0.7251], ["O", "4c", 0.0441, 0.0023, 0.7055], ["O", "4c", 0.0475, 0.1991, 0.0569], ["O", "4c", 0.0476, 0.8055, 0.057], ["O", "4c", 0.0601, 0.5022, 0.8506], ["O", "4c", 0.065, 0.2962, 0.5283], ["O", "4c", 0.065, 0.7082, 0.5332], ["O", "4c", 0.1008, 0.1883, 0.8496], ["O", "4c", 0.1014, 0.8156, 0.8521], ["O", "4c", 0.1017, 0.0005, 0.4857], ["O", "4c", 0.112, 0.6864, 0.2877], ["O", "4c", 0.1138, 0.3096, 0.2877], ["O", "4c", 0.1193, 0.4992, 0.6438], ["O", "4c", 0.1522, 0.1875, 0.6405], ["O", "4c", 0.1514, 0.8141, 0.6404], ["O", "4c", 0.1541, 0.0097, 0.9985], ["O", "4c", 0.1729, 0.5006, 0.084], ["O", "4c", 0.1948, 0.4956, 0.4629], ["O", "4c", 0.2013, 0.003, 0.521], ["O", "4c", 0.2061, 0.8023, 0.8767], ["O", "4c", 0.2092, 0.1593, 0.8936], ["O", "4c", 0.23, 0.6708, 0.2366], ["O", "4c", 0.2398, 0.2471, 0.2677], ["O", "4c", 0.2408, 0.4644, 0.9255]], "relaxed_in": "r²SCAN", "starting_structure": "a measured one from the Crystallography Open Database"}, "values": {"electron_mass_mₑ": 11, "electron_masses_by_direction_mₑ": {"along b": 3.8, "along c": "over 50", "normal to the bc plane": "over 50"}, "electron_density_of_states_mass_mₑ": 8.6, "effective_density_of_conduction_states_at_300_K_per_cm3": 6.3e+20, "conduction_bottom_at": "zone-boundary point k = (1, 0, 0)", "distance_to_the_next_conduction_band_eV": 0.11, "hole_mass_mₑ": 40, "hole_masses_by_direction_mₑ": {"along b": 17, "along c": "over 50", "normal to the bc plane": "over 50"}, "hole_density_of_states_mass_mₑ": 15, "effective_density_of_valence_states_at_300_K_per_cm3": 1.5e+21, "valence_top_at": "near k = (0.5, 0.36, −0.5)", "distance_to_the_next_valence_band_eV": 0.0}, "ground_state": {"method": "r²SCAN", "program": "dft", "energy_above_hull_meV_per_atom": 0, "magnetic_order": "none"}, "notes_on_the_results": {"notes": ["Electrons, whose edge lies at the zone-boundary point k = (1, 0, 0): 3.75 mₑ along b, 570 along c and over 20000 normal to the bc plane, with a harmonic mean of 11.2. Their density-of-states mass, with all bands and valleys, is 8.60 mₑ. At the edge's own wavevector, the next band lies 0.18 eV higher. Among the states within 0.1 eV of the edge, that vertical distance falls to about 0.11 eV.", "Holes, whose edge lies at a point near k = (0.5, 0.36, −0.5): 16.9 mₑ along b, 64 along c and over 12000 normal to the bc plane, with a harmonic mean of 40.1. Their density-of-states mass, with all bands and valleys, is 15.0 mₑ. At the edge's own wavevector, the next band lies 0.03 eV lower. Among the states within 0.1 eV of the edge, that vertical distance falls to zero.", "The remaining notes are on the crystal's structure and ground state.", "The ground state's band edges weren't searched for again with spin–orbit coupling, so its gap with that may be too wide."], "on_the_method": {"known_error": "We have no test on bands as narrow as its electrons' and holes', whose masses depend strongly on the functional, and whose real carriers often hop as small polarons."}}, "run_times": {"this_property": ["r²SCAN single point with band energies, 6 runs (78 atoms, 20 k-points): from 47 s (bands at 16 k-points) to 18 min (bands at 320 k-points) on 16 vCPUs (Intel Xeon), summing to 46 min.", "BoltzTraP2, band interpolation and Boltzmann transport (78 atoms, 9 bands, 194 irreducible k-points): 3 s on 4 vCPUs (AMD EPYC).", "Together these used 12 vCPU-hours."]}}